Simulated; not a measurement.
{"formula": "Li2O2", "space_group": "P6_3/mmc", "property": "pair of antisites", "of": {"defect": "Li and O on each other's sites", "ends_as": "another defect, in which an exchanged atom lies far from the site that it was given", "charge": 0}, "method": {"name": "r²SCAN supercell, relaxed in a fixed cell", "program": "dft", "known_error": "It wasn't checked against measurement; in seven tests a larger cell changed it by up to 0.34 eV, and may change it by more where the two atoms aren't neighbours or leave their sites."}, "notes": ["Two nearby atoms of unlike elements, from among Li and O, were exchanged in a supercell of 128 atoms that repeats every 10.8 Å, and all atoms were relaxed in the fixed cell.", "Only the neutral defect was calculated, though in a crystal with a gap a charged one may cost less.", "An element's sites are numbered in the order in which the structure lists them.", "The remaining notes are on the crystal's structure and ground state.", "The gap in r²SCAN is typically 20 to 30% too narrow, by our tests."], "caution": "Some of these results are doubtful; see the notes after them.", "structure": {"cell": {"a": 3.112, "c": 7.595}, "sites": [["Li", "2a", 0, 0, 0], ["Li", "2c", "1/3", "2/3", 0.25], ["O", "4f", "1/3", "2/3", 0.6494]], "relaxed_in": "r²SCAN", "starting_structure": "a calculated one from the Materials Project"}, "values": {"energy_to_exchange_two_nearby_atoms_eV": 3.67}, "ground_state": {"method": "r²SCAN", "program": "dft", "energy_above_hull_meV_per_atom": 0, "magnetic_order": "none"}, "notes_on_the_results": {"notes": ["The cheapest pair that stays exchanged is Li1–O (2.12 Å), whose exchange takes 3.67 eV.", "The exchanged O ends 1.6 Å and the exchanged Li ends 1.0 Å from the site that it was given, so the energy is that of what the swap turns into, and not of a plain pair of antisites. The distances that shorten by 0.4 Å or more, to under 3.6 Å, are 1 Li–O from 2.61 to 1.92 Å, 1 Li–O from 3.11 to 1.92 Å, 2 Li–Li from 3.07 to 2.64 Å, 1 Li–O from 2.89 to 2.00 Å, 1 Li–O from 2.61 to 2.04 Å, 1 O–O from 2.12 to 1.41 Å and 15 more, which may include new bonds. Besides, 1 O and 1 Li move by 1.0 to 1.6 Å.", "The crystal's gap in r²SCAN is 2.83 eV, and the swap leaves no level deep in it, and no free electrons or holes.", "A learned potential (PET-OMat) finds that Li1–O (2.12 Å) goes back, so DFT started that pair from the undistorted crystal. Li2–O (1.95 Å) and Li2–O (3.03 Å) don't count, since on relaxing one of the two atoms goes back to its own site. The relaxation kept any symmetry that the pair has, which may be all that stops its atoms from going back."]}, "run_times": {"this_property": ["The learned potential PET-OMat, relaxations of a supercell with an antisite pair, 2 runs (128 atoms): 49 s (1 defect position) and 73 s (2 defect positions) on 16 vCPUs (Intel Xeon).", "r²SCAN relaxation in a fixed cell, 4 runs (128 atoms, 8 k-points): from 3.5 min (4 steps) to 10 min (33 steps) on 16 vCPUs, summing to 30 min.", "r²SCAN single point, 7 runs (128 atoms): from 57 s (16 k-points) to 3.7 min (8 k-points, spin-polarised) on 16 vCPUs, summing to 16 min.", "r²SCAN single point, 2 runs (8 atoms): 2 s (256 k-points) and 2 s (128 k-points) on 4 vCPUs (AMD EPYC).", "Together these used 13 vCPU-hours.", "Its runs, timed or not, include those on the perfect crystal."]}}